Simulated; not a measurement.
{"formula": "Y2O3", "space_group": "Ia-3", "property": "point defect", "of": {"defect": "Ho on Y's site", "site": ["Y", "24d", 0.2826, 0, 0.25]}, "method": {"name": "HSE06 supercell at one k-point, with the atoms relaxed from where r²SCAN left them after a search in PBEsol, and corrected for its size, with r²SCAN's changes of energy in a larger supercell of 160 atoms, with the 4f electrons of Ho held in the core, as many as Ho³⁺ has", "program": "VASP 6.6.1, with our DFT code for the band gap and the permittivities, and pydefect 0.10.1 for the correction", "known_error": "This sort of defect wasn't checked systematically, but donors' levels deeper than 0.1 eV were 0.3 eV from measured ones on average, and anion vacancies' 0.5 eV; any level at which the 4f shell of Ho gains or loses an electron is missing, and so is any charge that needs one; those tests had no larger supercell and no relaxation in the hybrid."}, "notes": ["An electron that might trap itself beside it wasn't sought. An element's sites are numbered in the order in which the structure lists them.", "The remaining notes are on the crystal's structure and ground state.", "The gap in r²SCAN is typically 20 to 30% too narrow, by our tests."], "caution": "Some of these results are doubtful; see the notes after them.", "values": {"stable_charges": null, "transition_levels": null}, "structure": {"cell": {"a": 10.61}, "sites": [["Y", "8a", 0, 0, 0], ["Y", "24d", 0.2826, 0, 0.25], ["O", "48e", 0.0983, 0.1408, 0.6299]], "relaxed_in": "r²SCAN", "starting_structure": "a measured one from the Crystallography Open Database"}, "ground_state": {"method": "r²SCAN", "program": "our DFT code", "energy_above_hull_meV_per_atom": 0, "magnetic_order": "none"}, "notes_on_the_results": {"notes": ["Charges from +2 to −2 were calculated, in a supercell of 80 atoms whose images lie 10.6 Å apart. There, at one mean-value k-point, away from Γ, VASP relaxed 42 defect structures with PBEsol, and then, with r²SCAN, the best at each charge that the defect held. A relaxation stops, often at its first step in the second functional, once it is predicted to gain under 4 meV more in the first or 8 meV in the second, and that gain is counted. One that runs out of steps may have up to 50 meV left. The size correction (after Kumagai and Oba) uses a static permittivity of 12.8. Each of two sites of Y had its own search through the charges. The numbers here are for the site Y2, on which the defect costs least in r²SCAN, to within 0.1 eV, in mid-gap.", "VASP then relaxed the perfect cell and five of the defect's structures in HSE06, on the same lattice. The perfect cell's atoms moved by up to 0.01 Å, which gained 0.01 eV, and the defect's structures were given the same moves beforehand. The valence-band top is the perfect cell's highest level, moved by r²SCAN's step from its k-point to the true top, and the gap of 5.7 eV is HSE06's by our DFT code.", "With r²SCAN, VASP also relaxed the states that are stable or nearly so in a larger supercell, of 160 atoms whose images lie 15.0 Å apart, and corrected them likewise. That changed their energies by +0.07 eV at +2, +0.01 eV at +1, 0.00 eV at 0, −0.01 eV at −1 and +0.02 eV at −2. HSE06 wasn't run in that cell, and its energies at those charges are given the same changes.", "Its levels in HSE06 aren't settled, since the study in r²SCAN, with self-interaction taken out, traps a hole on it, and the hybrid binds it less than that study does, and by under 0.6 eV if at all, starting from a structure from that study.", "Counting from the valence-band top, the study from r²SCAN's energies, in the same gap, has (+2/+1) unsettled at 0.15 eV; (+1/0) at 0.54 eV; (0/−1) at 5.49 eV. That study's energy at a charge of +1 isn't plain r²SCAN's, whose self-interaction tends to spread a carrier. The trapped hole's energy is taken from its orbital, as calculated in the same structure without that carrier. Not all of that study's levels are settled.", "These further numbers aren't settled. By HSE06's own states, at +2, +1, 0, −1 and −2, the metastable (+1/0) lies 0.19 eV above the valence-band top, (+2/0) lies 0.47 eV above the valence-band top and (0/−1) lies 0.13 eV below the conduction-band bottom.", "The remaining notes are on the crystal's structure and ground state.", "Only estimates put some other structures of this formula higher, so one may still be lower. They rest partly on a stored DFT result in ABINIT's r²SCAN, shifted by a fit to the scale of our DFT code's r²SCAN, and partly on structures that a learned potential relaxed, and DFT didn't."]}, "run_times": {"this_property": ["Our DFT code, r²SCAN single point (40 atoms, 3×3×3 k-mesh): 11 s on 4 vCPUs (Intel Xeon 6975P-C).", "Our DFT code, HSE06 single point with band energies (40 atoms, 2×2×2 k-mesh, bands at 2 k-points): 1.7 min on 16 vCPUs (AMD EPYC).", "Our DFT code, r²SCAN single point with band energies (40 atoms, 32 k-points, bands at 4 k-points): 79 s on 4 vCPUs (AMD EPYC 7R43).", "Our DFT code, r²SCAN DFPT Γ-point phonons, permittivity and Born charges with their ground state (40 atoms, 3×3×3 k-mesh, further k-points of its own for the field's response): 6 s on one H100 GPU.", "pydefect, finite-size charge corrections, 63 runs: 2 to 4 s each on 4 vCPUs, summing to 2.5 min.", "Its runs, timed or not, include those on the perfect crystal, and the semilocal search for the defect's structures."]}}